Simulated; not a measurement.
{"reaction": "Fe(dmae)3 → Fe(dmae)2 + dmae", "what": "Loss of dmae from tris(2-dimethylaminoethoxo)iron as a radical, in the gas", "ligands": {"dmae": "2-dimethylaminoethoxo"}, "about": "Each species is calculated as one uncharged molecule in vacuum, in its lowest form found, whatever its form in a real solid, liquid or vapour. Molecules are chosen to fill series, and some have never been made.", "series": ["Loss of dmae from M(dmae)3 as a radical, in the gas", "Loss of X from FeX3 as a radical, in the gas"], "method": {"program": "The DFT code, in Gaussian basis sets, with all electrons and scalar relativity (X2C).", "structures": "Shapes, conformers and spins were searched with the learned potential OrbMol-v2. The lowest few of each spin were then relaxed in PBE0-D3(BJ), which also gave the harmonic vibrations. That used x2c-TZVPPall on C and H, and the energies' basis on other atoms.", "energies": "Single points on those structures, each with a search for lower electronic states, in x2c-TZVPPall (quadruple zeta from K on) with added diffuse functions, and with no counterpoise correction. Open shells are unrestricted, and so is a singlet where that lowers it. Each species has the spin that is lowest in ωB97M-V, which is the main method. ωB97M(2) is a double hybrid. Its second-order term can fail badly for a partly filled d shell, above all in the first row.", "thermal_terms": "An ideal gas at 1 bar, of rigid rotors with PBE0-D3(BJ)'s unscaled harmonic vibrations. The entropy of modes under about 100 cm⁻¹ is damped by Grimme's formula. Only one conformer counts, so entropies and free energies of floppy molecules are rough. All the methods share these terms, and the spin–orbit shift.", "charges_and_bond_orders": "Intrinsic charges and spin populations come from the DFT code's own form of intrinsic atomic orbitals, and bond orders are Wiberg–Mayer indices in similar orbitals.", "spin_orbit_coupling": "Only degenerate radicals' first-order lowering is counted, from their PBE0 orbitals, or for a free atom from the DFT code's built-in PBE atom."}, "check_against_measurements": "This reaction counts as unchecked, as the check had too few cases like it. On 30 measured transition metals' bond enthalpies (nearly all to F, Cl or methyl, and none of them to Zr or Hf), ωB97M-V is off by a mean of 18 kJ/mol (4.8%), and passes the marks that were set beforehand.", "check_of_the_search": "Of 139 random reactions that were searched again, with 2.5 times the effort and other random starts, 0 of 263 species and 2 of 32 saddles came out over 4 kJ/mol lower. The largest fall in a barrier was 41 kJ/mol (13%). The reaction enthalpies moved by a mean of 0.1 kJ/mol (0.04%). That leaves out 1 whose repeat hadn't ended.", "doubts": ["Some of these results are doubtful; see the notes after them."], "products_less_reactants": {"enthalpy_at_298_K_kJ_per_mol": {"ωB97M-V": 255.1, "PBE0-D3(BJ)": 244.6, "r²SCAN-D4": 264.7, "ωB97M(2)": 264.5}, "agreement": "The 4 values agree on its sign. They span 20 kJ/mol, or 8% of ωB97M-V's.", "its_parts_kJ_per_mol": {"ωB97M-V electronic energy": 267.8, "spin–orbit shift": 0.0, "PBE0-D3(BJ) zero-point energy": -14.3, "heating to 298 K": 1.5}, "PBE0-D3(BJ)_entropy_at_298_K_J_per_mol_K": 214, "ωB97M-V_Gibbs_energy_at_1_bar_kJ_per_mol": {"298 K": 191, "500 K": 146, "700 K": 101}, "D3(BJ)_dispersion's_part_of_PBE0's_value_kJ_per_mol": 28.6}, "the_broken_bond_in_PBE0-D3(BJ)": {"ligand": "dmae", "binds": "by 1 of its 2 possible donor atoms", "distances_Å": {"Fe–O": 1.836, "Fe–N": 3.837}, "sum_of_those_bonds'_orders": 0.61, "relaxed_force_constant_N_per_m": 276, "ligand's_intrinsic_charge_e": -0.61, "ligand's_Bader_charge_e": -0.64, "electronic_energy_to_part_the_unrelaxed_fragments_kJ_per_mol": 339, "their_relaxation_afterwards_kJ_per_mol": {"the rest": -54, "the ligand": -27}}, "ceilings_on_the_rate": {"method": "A rough ceiling, as no path was searched: the equilibrium constant, times the rate at which the two products would rejoin if every collision of hard spheres 5 Å across did so, and at most kT/h. A barrier to rejoining, a change of spin or the need to line up makes the real rate lower, perhaps by powers of ten. It's the forward rate alone, in the high-pressure limit, so a small molecule at a reactor's pressure can be far slower, and a surface far faster. The rates aren't checked against measurements, and an error of 10 kJ/mol changes one 8-fold at 300 °C. The methods share their entropies, whose error can be tenfold too, and isn't in the spread.", "200 °C": {"log10_of_the_rate_per_s": {"ωB97M-V": -7.1, "PBE0-D3(BJ)": -6.0, "r²SCAN-D4": -8.2, "ωB97M(2)": -8.2}, "spread_across_methods_in_powers_of_ten": 2.2, "in_ωB97M-V": {"set_by": "the products' parting", "ΔH_kJ_per_mol": 254, "log10_of_the_prefactor_of_exp(−ΔH/RT)_per_s": 20.9}}, "300 °C": {"log10_of_the_rate_per_s": {"ωB97M-V": -2.2, "PBE0-D3(BJ)": -1.2, "r²SCAN-D4": -3.1, "ωB97M(2)": -3.0}, "spread_across_methods_in_powers_of_ten": 1.8, "in_ωB97M-V": {"set_by": "the products' parting", "ΔH_kJ_per_mol": 253, "log10_of_the_prefactor_of_exp(−ΔH/RT)_per_s": 20.9}}, "400 °C": {"log10_of_the_rate_per_s": {"ωB97M-V": 1.3, "PBE0-D3(BJ)": 2.1, "r²SCAN-D4": 0.5, "ωB97M(2)": 0.5}, "spread_across_methods_in_powers_of_ten": 1.6, "in_ωB97M-V": {"set_by": "the products' parting", "ΔH_kJ_per_mol": 252, "log10_of_the_prefactor_of_exp(−ΔH/RT)_per_s": 20.8}}}, "species": [{"species": "Fe(dmae)3", "name": "tris(2-dimethylaminoethoxo)iron", "formula": "C12H30FeN3O3", "spin": "sextet", "⟨S²⟩_in_ωB97M-V": 8.76, "spins_tried": ["doublet", "quartet", "sextet"], "electronic_energies_of_other_low_spins_over_this_one_kJ_per_mol": {"quartet": {"ωB97M-V": 47.9, "PBE0-D3(BJ)": 58.9, "r²SCAN-D4": 46.2, "ωB97M(2)": 16.8}}, "starts_relaxed": {"by the learned potential": 90, "by DFT, until clearly higher": 9}, "in_PBE0-D3(BJ)": {"bonds_to_the_centre": [{"ligand": "dmae", "count": 1, "binds": "by 2 of its 2 possible donor atoms", "distances_Å": {"Fe–O": 1.879, "Fe–N": 2.263}, "sum_of_those_bonds'_orders": 0.74, "ligand's_intrinsic_charge_e": -0.54}, {"ligand": "dmae", "count": 1, "binds": "by 2 of its 2 possible donor atoms", "distances_Å": {"Fe–O": 1.878, "Fe–N": 2.238}, "sum_of_those_bonds'_orders": 0.75, "ligand's_intrinsic_charge_e": -0.55}, {"ligand": "dmae", "count": 1, "binds": "by 1 of its 2 possible donor atoms", "distances_Å": {"Fe–O": 1.836, "Fe–N": 3.837}, "sum_of_those_bonds'_orders": 0.61, "relaxed_force_constant_N_per_m": 276, "ligand's_intrinsic_charge_e": -0.61}], "angles_degrees": {"N–Fe–N": [160], "N–Fe–O": [81, 88, 93, 98, 102], "O–Fe–O": [116, 128]}, "centre's_charge_e": {"intrinsic": 1.71, "Bader": 1.8}, "centre's_intrinsic_spin_population": 4.14, "dipole_moment_D": 0.96, "highest_filled_level_eV": -6.04, "orbital_gap_eV": 4.71, "zero_point_energy_kJ_per_mol": 1141.1, "entropy_at_298_K_J_per_mol_K": 677, "strongest_harmonic_infrared_bands_[cm⁻¹,km/mol]": [[1157, 442], [2938, 181], [2959, 338], [2996, 214], [3003, 376]], "atoms_Å": "Fe 0.000 0.000 0.000; O -1.076 0.403 1.487; C -0.893 -0.280 2.677; C 0.467 -0.966 2.696; N 0.694 -1.627 1.410; C -0.140 -2.814 1.262; C 2.095 -1.972 1.213; H -1.691 -1.024 2.831; H -0.945 0.403 3.538; H 1.248 -0.211 2.812; H 0.556 -1.676 3.532; H 0.117 -3.566 2.021; H -1.190 -2.548 1.368; H 0.001 -3.224 0.265; H 2.220 -2.392 0.215; H 2.434 -2.707 1.955; H 2.706 -1.074 1.286; O -0.287 -1.330 -1.295; C -1.129 -1.075 -2.360; C -2.071 0.067 -2.013; N -1.311 1.158 -1.396; C -0.466 1.845 -2.370; C -2.200 2.115 -0.747; H -0.557 -0.830 -3.270; H -1.735 -1.959 -2.610; H -2.630 0.425 -2.890; H -2.790 -0.281 -1.268; H 0.253 1.153 -2.802; H 0.081 2.631 -1.853; H -1.077 2.280 -3.173; H -1.594 2.903 -0.305; H -2.897 2.554 -1.474; H -2.754 1.615 0.044; O 1.582 0.923 -0.126; C 2.204 1.803 0.738; C 2.045 3.258 0.333; N 0.685 3.758 0.370; C 0.617 5.084 -0.193; C 0.113 3.727 1.697; H 1.857 1.681 1.776; H 3.287 1.604 0.757; H 2.414 3.366 -0.691; H 2.705 3.866 0.984; H 1.005 5.076 -1.214; H -0.421 5.423 -0.225; H 1.199 5.825 0.384; H -0.012 2.699 2.037; H 0.722 4.283 2.432; H -0.879 4.181 1.673"}}, {"species": "Fe(dmae)2", "name": "bis(2-dimethylaminoethoxo)iron", "formula": "C8H20FeN2O2", "spin": "quintet", "⟨S²⟩_in_ωB97M-V": 6.015, "spins_tried": ["singlet", "triplet", "quintet"], "electronic_energies_of_other_low_spins_over_this_one_kJ_per_mol": {"triplet": {"ωB97M-V": 13.0, "PBE0-D3(BJ)": 34.4, "r²SCAN-D4": 4.8, "ωB97M(2)": -18.4}, "broken-symmetry singlet (a mixture of spins, with ⟨S²⟩ = 0.89 in ωB97M-V)": {"ωB97M-V": 64.7, "PBE0-D3(BJ)": 82.2, "r²SCAN-D4": 41.5, "ωB97M(2)": 26.6}}, "starts_relaxed": {"by the learned potential": 74, "by DFT, until clearly higher": 5}, "in_PBE0-D3(BJ)": {"bonds_to_the_centre": [{"ligand": "dmae", "count": 2, "binds": "by 2 of its 2 possible donor atoms", "distances_Å": {"Fe–O": 1.874, "Fe–N": 2.225}, "sum_of_those_bonds'_orders": 0.68, "ligand's_intrinsic_charge_e": -0.62}], "angles_degrees": {"N–Fe–N": [122], "N–Fe–O": [84, 103], "O–Fe–O": [165]}, "centre's_charge_e": {"intrinsic": 1.24, "Bader": 1.32}, "centre's_intrinsic_spin_population": 3.68, "dipole_moment_D": 3.26, "highest_filled_level_eV": -5.03, "orbital_gap_eV": 4.71, "zero_point_energy_kJ_per_mol": 758.5, "entropy_at_298_K_J_per_mol_K": 536, "strongest_harmonic_infrared_bands_[cm⁻¹,km/mol]": [[605, 98], [1154, 348], [2929, 226], [2987, 336], [2996, 237]], "atoms_Å": "Fe 0.000 0.000 0.000; O 0.068 1.632 0.918; C -0.371 1.623 2.225; C -1.435 0.548 2.441; N -0.999 -0.722 1.852; C -2.105 -1.638 1.633; C 0.036 -1.367 2.649; H 0.462 1.462 2.932; H -0.817 2.589 2.508; H -1.685 0.427 3.507; H -2.342 0.849 1.911; H -2.561 -1.961 2.580; H -2.870 -1.151 1.028; H -1.744 -2.515 1.096; H 0.875 -0.688 2.794; H 0.395 -2.253 2.123; H -0.345 -1.666 3.636; O 0.403 -1.582 -0.919; C -0.035 -1.665 -2.225; C -1.302 -0.838 -2.434; N -1.140 0.495 -1.846; C -2.412 1.159 -1.621; C -0.267 1.344 -2.648; H -0.270 -2.703 -2.506; H 0.742 -1.333 -2.936; H -2.123 -1.323 -1.900; H -1.578 -0.772 -3.498; H -2.241 2.092 -1.085; H -3.054 0.522 -1.013; H -2.930 1.378 -2.566; H 0.696 0.855 -2.797; H -0.707 1.555 -3.632; H -0.099 2.284 -2.123"}}, {"species": "dmae", "name": "2-dimethylaminoethoxyl radical", "formula": "C4H10NO", "smiles": "CN(C)CC[O]", "spin": "doublet", "⟨S²⟩_in_ωB97M-V": 0.758}], "notes_on_the_results": {"doubts": ["The methods disagree on the spin of Fe(dmae)2: the triplet is lower in ωB97M(2). Every value is for the quintet."]}, "run_times": ["search over shapes, conformers and spins, with the learned potential OrbMol-v2, 3 runs (16 to 49 atoms): 62 to 765 s each on 4 vCPUs (AMD EPYC, Intel Xeon).", "PBE0-D3(BJ) relaxations and vibrations, in the DFT code (49 atoms): 5,425 s on 32 vCPUs (AMD EPYC).", "single points in four functionals, with PBE0's charges and bond orders, in the DFT code, 2 runs (49 atoms): 429 to 711 s each on 32 vCPUs (AMD EPYC).", "PBE0-D3(BJ) relaxations and vibrations, in the DFT code (33 atoms): 4,011 s on 16 vCPUs (AMD EPYC).", "single points in four functionals, with PBE0's charges and bond orders, in the DFT code, 3 runs (33 atoms): 576 to 1,152 s each on 16 vCPUs (AMD EPYC).", "PBE0-D3(BJ) relaxations and vibrations, in the DFT code (16 atoms): 90 s on 4 vCPUs (AMD EPYC).", "single points in four functionals, with PBE0's charges and bond orders, in the DFT code (16 atoms): 119 s on 4 vCPUs (AMD EPYC).", "PBE0-D3(BJ) single points of the two unrelaxed fragments, in the DFT code (33 atoms): 46 s on 16 vCPUs (AMD EPYC)."]}